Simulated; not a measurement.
{"formula": "Ag2Au2In", "space_group": "C2/c", "property": "Bader charges", "method": {"name": "r²SCAN, with Bader's analysis of the density", "program": "our DFT code", "known_error": "In our tests on over 100 crystals, our DFT code's and VASP's mean charges of an element differed by 0.01 e in the median, and by about 0.3 e at most, in perchlorates, where our DFT code's match a calculation with all the electrons."}, "notes": ["A Bader charge is not an oxidation state: in a salt it's usually smaller, and in an alloy it also counts how the atoms share the space.", "Our own script averages the atoms' charges, and gives any maximum of the density on a bond between two like atoms of a non-metal or metalloid to those atoms.", "Electrons between the atoms, as in an electride, count as an atom's unless the density has a maximum there.", "The values leave out spin–orbit coupling."], "structure": {"cell": {"a": 9.944, "b": 5.216, "c": 7.65, "beta": 113.69}, "sites": [["Ag", "8f", 0.1023, 0.151, 0.4492], ["Au", "8f", 0.1979, 0.334, 0.152], ["In", "4e", 0, 0.6492, 0.25]], "relaxed_in": "r²SCAN", "starting_structure": "a calculated one from the Alexandria database"}, "values": {"mean_charges_e": {"Ag": 0.08, "Au": -0.45, "In": 0.73}, "mean_basin_volumes_Å3": {"Ag": 16.8, "Au": 20.3, "In": 16.6}}, "ground_state": {"method": "r²SCAN", "program": "our DFT code", "energy_above_hull_meV_per_atom": 20, "magnetic_order": "none"}, "run_times": {"this_property": ["Our DFT code, r²SCAN single point with Bader charges (10 atoms, 540 k-points): 19 s on 16 vCPUs (AMD EPYC)."]}}